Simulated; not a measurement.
{"formula": "Ni5ZnAl6", "space_group": "Cmmm", "property": "orbital make-up of the electronic states", "method": {"name": "r²SCAN, with Löwdin's projections of the states", "program": "our DFT code", "known_error": "In our tests on 61 crystals, our DFT code and VASP agreed within 0.05 eV on a centre and 1 point on a share nine times in ten, but another choice of orbitals often changes a share by 10 to 60% of itself, and typically moves a centre by 0.1 eV, or by 0.3 for an early metal's d and 0.7 for a metal's p."}, "notes": ["Our DFT code projects the states on free atoms' orbitals, made orthogonal by Löwdin's method, and our own script averages over energy, so counts and shares are approximate.", "A shell's centre is the mean energy of the middle 80% of its filled states, over all its element's atoms, and its marks are the means around their 10% and 90% points. Its count includes its share of the bonds, so a formally empty shell has one too.", "In our tests against measurement (in arXiv:1505.05245 and arXiv:2007.11150), r²SCAN put the d states of Zn and Cd 1.6 to 3.2 eV too high.", "Energies are from the Fermi level, and states are counted down to −12 eV, or −17 for Zn 3d and Al 3p. A shell may have gaps between its marks, so its centre is a mean and needn't be a level. Weight in a distant band can pull a mark far out, and the centre too.", "Densities of states are of both spins, and are converged to about 5%, except beside narrow peaks and in dips. Those at the Fermi level are averaged over about 0.1 eV, so beside a steep edge they take in its tail.", "The rest of the states lies in shells that aren't named, such as most elements' outer s, or in no orbital, as between the atoms. Most metals' empty p shells aren't projected on, so their neighbours' counts and shares take in part of that weight."], "structure": {"cell": {"a": 4.08, "b": 12.26, "c": 5.822}, "sites": [["Ni", "2a", 0, 0, 0], ["Ni", "4i", 0, 0.3358, 0], ["Ni", "4j", 0, 0.3347, 0.5], ["Zn", "2d", 0, 0, 0.5], ["Al", "4l", 0, 0.5, 0.2383], ["Al", "8n", 0, 0.1716, 0.244]], "relaxed_in": "r²SCAN", "starting_structure": "a calculated one from the Alexandria database"}, "values": {"filled_shells": {"Ni 3d": {"electrons_per_atom": 9.0, "centre_eV": -2.44, "lower_mark_eV": -4.0, "upper_mark_eV": -1.1}, "Zn 3d": {"electrons_per_atom": 9.9, "centre_eV": -8.61, "lower_mark_eV": -8.8, "upper_mark_eV": -8.0}, "Al 3p": {"electrons_per_atom": 2.5, "centre_eV": -4.68, "lower_mark_eV": -8.9, "upper_mark_eV": -1.2}}, "states_at_the_fermi_level_per_eV_per_atom": 0.29, "mean_states_per_eV_per_atom_in_ranges_from_the_fermi_level": {"−1.5 to 0 eV": 0.49, "−0.3 to 0 eV": 0.32, "0 to 0.3 eV": 0.28, "0 to 1.5 eV": 0.22}, "shares_at_the_fermi_level_percent": {"Ni 3d": 48, "Al 3p": 35, "the rest": 17}, "states_at_the_fermi_level_per_eV_per_atom_of_its_element": {"Ni 3d": 0.34, "Zn 3d": 0.01, "Al 3p": 0.2}}, "ground_state": {"method": "r²SCAN", "program": "our DFT code", "energy_above_hull_meV_per_atom": 57, "magnetic_order": "none"}, "notes_on_the_results": {"notes": ["Within 1.5 eV of the Fermi level the density of states, per eV and atom and averaged over about 0.1 eV, is highest (0.81) at −0.80 eV. It stays above half of that from −1.33 to −0.38 eV. Within 1.5 eV of the Fermi level it is lowest (0.17) at +1.20 eV."]}, "run_times": {"this_property": ["Our DFT code, r²SCAN single point with density of states (12 atoms, 486 k-points, 3,179-point k-mesh for the density of states): 24 s on 16 vCPUs (AMD EPYC)."]}}